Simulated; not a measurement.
{"formula": "CoTiF6", "space_group": "R-3", "property": "a calculation that gave no result", "of": {"calculation": "a core-hole calculation", "settings": {"element": "Ti"}}, "method": {"name": "a core-hole calculation in r²SCAN, for the crystal as relaxed in r²SCAN+U (U = 2.3 eV on Co and 1.4 eV on Ti)", "program": "VASP 6.6.1"}, "notes": ["The remaining notes are on the crystal's structure and ground state.", "In our tests on five chlorides and bromides, the gap in r²SCAN with a U was up to 1.5 eV too narrow. We have tested no fluoride, whose gap may be several eV too narrow.", "r²SCAN+U can choose the wrong magnetic order, or give one to a crystal that really has none."], "structure": {"cell": {"a": 5.193, "c": 13.442}, "sites": [["Co", "3a", 0, 0, 0], ["Ti", "3b", 0, 0, 0.5], ["F", "18f", 0.0161, 0.4011, 0.2472]], "relaxed_in": "r²SCAN+U (U = 2.3 eV on Co and 1.4 eV on Ti)", "starting_structure": "a calculated one, made by putting other elements into a structure from the Materials Project or the Crystallography Open Database and relaxing it with the learned potential PET-OMat"}, "ground_state": {"method": "r²SCAN+U", "program": "our DFT code", "energy_above_hull_meV_per_atom": 0, "magnetic_order": "antiferromagnetic"}, "notes_on_the_results": {"notes": ["The electrons did not reach self-consistency."]}, "run_times": {"this_calculation": ["VASP, r²SCAN ground state with its core levels (16 atoms, 256 k-points, spin-polarised): 44 min on 16 vCPUs (AMD EPYC).", "VASP, r²SCAN ΔSCF core-level binding energy from a ground state and a core-hole run, with its SCF unconverged (64 atoms, 2×2×2 k-mesh, spin-polarised): 7.3 h on 16 vCPUs (AMD EPYC).", "Together these used 129 vCPU-hours."]}}